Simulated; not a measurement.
{"formula": "YCuAl", "space_group": "P-62m", "property": "electron–phonon coupling and superconductivity", "method": {"name": "Harmonic phonons and their coupling to the electrons by linear response in r²SCAN, without spin–orbit coupling, and then the isotropic Eliashberg equations, with an assumed μ* of 0.13, the conventional value (arXiv:cond-mat/9604124), which we take at the phonons' root mean square energy", "program": "dft", "known_error": "In our tests on 39 superconductors it gave 0.3 to 5.5 times the measured transition temperature, and typically 1.3 times, on 20 its λ was typically 1.5 times the value inferred from experiment, and a few metals that hardly superconduct, or don't, got transitions of up to 12 K."}, "notes": ["The mesh of phonons stands for a supercell 12 Å wide. The electrons' smearing of 0.4 eV, with which the phonons were calculated, can hide a weak charge-density wave. For the sums over the Fermi surface, the phonons and their coupling were interpolated onto a much denser mesh.", "Our own script gets the gap at 0 K, which is Δ and not 2Δ, from the isotropic transition by Mitrović's fit, the coherence length from that gap, and the penetration depth from λ and the plasma energy, as means over directions for a crystal without defects."], "caution": "Some of these results are doubtful; see the notes after them.", "structure": {"cell": {"a": 7.034, "c": 3.995}, "sites": [["Y", "3f", 0.4147, 0, 0], ["Cu", "1a", 0, 0, 0], ["Cu", "2d", "1/3", "2/3", 0.5], ["Al", "3g", 0.7668, 0, 0.5]], "relaxed_in": "r²SCAN", "starting_structure": "a calculated one from the Materials Project"}, "values": {"electron_phonon_coupling_lambda": 0.42, "lambda_by_the_element_that_moves": {"Y": 0.17, "Cu": 0.15, "Al": 0.1}, "three_lowest_branches_share_of_lambda_percent": 23, "most_strongly_coupled_share_of_the_zone_that_gives_half_of_lambda_percent": 44, "superconducting_temperature_K": 0.42, "superconducting_temperature_at_other_mu_star_K": {"0.10": 0.92, "0.16": 0.15}, "superconducting_temperature_anisotropic_K": 0.54, "superconducting_temperature_by_mcmillans_formula_K": 0.49, "superconducting_temperature_by_allen_and_dynes_formula_K": 0.5, "superconducting_gap_meV": 0.064, "london_penetration_depth_nm": 60, "coherence_length_nm": 980, "sommerfeld_coefficient_with_phonon_enhancement_mJ_per_K2_per_mol_of_formula_units": 6.3, "states_of_both_spins_at_fermi_level_per_eV_per_atom": 0.62, "plasma_energy_eV": 3.9, "root_mean_square_fermi_speed_1e6_m_per_s": 0.42, "coupling_weighted_logarithmic_mean_phonon_energy_meV": 16, "coupling_weighted_root_mean_square_phonon_energy_meV": 20, "lambda_times_mean_square_phonon_energy_meV2": 170, "phonon_energy_below_which_half_of_lambda_lies_meV": 16, "highest_phonon_energy_meV": 38}, "ground_state": {"method": "r²SCAN", "program": "dft", "energy_above_hull_meV_per_atom": 0, "magnetic_order": "none"}, "notes_on_the_results": {"notes": ["The anisotropic transition temperature is from equations that let the gap vary over the Fermi surface, and follow the density of states away from the Fermi level. At a quarter of that temperature, the middle 90% of the states at the Fermi level have gaps of 0.056 to 0.101 meV, a spread of 59% of their mean. With a transition under 1 K, that spread is unsure, and isn't among the values.", "With an eighth of the points on the mesh for the Fermi surface, λ comes out within 1%, and the transition within 0.1 K. The full mesh's density of states is within 3% of the converged one. The phonons' own mesh wasn't refined. At q = (0, 0, 0.5) and q = (0.5, 0, 0.5) in the reciprocal axes of the cell that is given, where a distortion would double the primitive cell, the phonons are merely interpolated, so an instability there could be missed.", "The remaining notes are on the crystal's structure and ground state.", "Learned potentials relaxed some other structures of this formula and put them higher, and DFT didn't calculate them, so one may still be lower."]}, "run_times": {"this_property": ["r²SCAN single point, 2 runs (9 atoms): 8 s (96 k-points) and 18 s (588 k-points) on 4 vCPUs (AMD EPYC).", "r²SCAN relaxation (9 atoms, 270 k-points, 5 steps): 29 s on 4 vCPUs (AMD EPYC).", "r²SCAN relaxation (9 atoms, 588 k-points, 5 steps): 11 s on 16 vCPUs (AMD EPYC).", "r²SCAN DFPT electron–phonon coupling with its ground state, Boltzmann resistivity and Eliashberg equations (9 atoms, 324 k-points, 12-point q-mesh, 6,144-point fine k- and q-mesh): 7.3 min on 60 vCPUs (Intel Xeon).", "Together these used 7.4 vCPU-hours."]}}